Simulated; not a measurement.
{"formula": "Ca10(PO4)6Te", "space_group": "P-3", "property": "relaxed structure and formation energy", "method": {"name": "r²SCAN", "program": "dft", "known_error": "On oxides and halides in our tests, it missed measured formation enthalpies by 0.07 eV per atom and volumes by 1% on average. Its competing phases and elements may have used any of our builds. Put on one zero, their energies agreed within 0.13 meV per atom in nine of ten, but about one magnetic run in fifty ended in another state."}, "notes": ["A learned potential took the relaxation's first steps, and DFT finished it. No distortion of lower symmetry was looked for, except any that an order of spins or orbitals brings, so the crystal may be unstable against one.", "The values with spin–orbit coupling rest on a further run, with no atom moved. All the others leave it out.", "The hull is built from a list of measured and predicted phases of these elements, in the same method. Most of those were relaxed by a learned potential and then loosely by DFT, which in a few left the potential's cell as it was.", "A label such as Ca1 counts that element's sites, in the structure's order.", "Our list of phases has no other structure of this formula, so none was compared.", "The gap in r²SCAN is typically 20 to 30% too narrow, by our tests.", "With spin–orbit coupling a gap in r²SCAN is usually too narrow, so it needn't be nearer the real one than the gap without."], "caution": "Some of these results are doubtful; see the notes after them.", "values": {"formation_energy_eV_per_atom": -3.09, "energy_above_hull_meV_per_atom": 0, "cohesive_energy_eV_per_atom": 5.81, "band_gap_eV": 3.93, "gap_is_direct": false, "least_direct_gap_eV": 3.95, "density_g_per_cm3": 3.35, "volume_Å3_per_atom": 13.27, "magnetic_order": "none", "formation_energy_with_spin_orbit_eV_per_atom": -3.089, "band_gap_with_spin_orbit_eV": 3.75, "least_direct_gap_with_spin_orbit_eV": 3.76, "dimensions_of_bonding": 3, "is_polar": false, "nearest_neighbours_Å": {"P–O": 1.53, "Ca–O": 2.33, "Ca–Te": 3.1}, "neighbours": {"Ca1": "9 O (3 at 2.46, 3 at 2.47 and 3 at 2.70 Å)", "Ca2": "6 O (3 at 2.34 and 3 at 2.36 Å) [distorted CaO₆ trigonal prism; 3 more O at 3.17 Å]", "Ca3": "7 O (5 at 2.33 to 2.64 and 2 at 3.02 to 3.13 Å) and 1 Te at 3.10 Å [1 more O at 3.35 Å]", "P": "4 O (1 at 1.53 and 3 at 1.55 Å)", "O1": "1 P at 1.55 Å and 4 Ca (2 at 2.39 to 2.41 and 2 at 3.13 to 3.17 Å)", "O2 and O3": "1 P at 1.53 to 1.55 Å and 3 Ca (2 at 2.33 to 2.46 and 1 at 2.70 to 3.02 Å)", "O4": "1 P at 1.55 Å and 3 Ca (1 at 2.36, 1 at 2.47 and 1 at 2.64 Å)", "Te": "6 Ca at 3.10 Å"}, "shortest_distances_of_other_pairs_Å": {"Ca–P": 3.18, "Ca–Ca": 3.36}, "lowest_mixture_of_other_formulas": [{"formula": "Ca3(PO4)2", "space_group": "R3", "share_of_atoms": 0.951, "formation_energy_eV_per_atom": -3.138, "structure_is_from": "the Materials Project"}, {"formula": "CaTe", "space_group": "Fm-3m", "share_of_atoms": 0.049, "formation_energy_eV_per_atom": -1.925, "structure_is_from": "the Materials Project"}], "energy_above_that_mixture_meV_per_atom": -10}, "structure": {"cell": {"a": 9.58, "c": 6.847}, "sites": [["Ca", "2d", "1/3", "2/3", 0.0098], ["Ca", "2d", "1/3", "2/3", 0.5187], ["Ca", "6g", 0.0176, 0.273, 0.7398], ["P", "6g", 0.0302, 0.4024, 0.2476], ["O", "6g", 0.0735, 0.3096, 0.3977], ["O", "6g", 0.0965, 0.3964, 0.0461], ["O", "6g", 0.1171, 0.5838, 0.3031], ["O", "6g", 0.1548, 0.6706, 0.7523], ["Te", "1a", 0, 0, 0]], "relaxed_in": "r²SCAN", "before_relaxation": {"source": "a guess, made by putting other elements into another crystal's structure, and relaxing or resizing it with learned potentials", "space_group": "P-3", "cell": {"a": 9.6, "c": 6.861}, "sites": [["Ca", "2d", "1/3", "2/3", 0.009], ["Ca", "2d", "1/3", "2/3", 0.5169], ["Ca", "6g", 0.018, 0.2726, 0.74], ["P", "6g", 0.0305, 0.4037, 0.248], ["O", "6g", 0.0753, 0.3127, 0.3987], ["O", "6g", 0.096, 0.3964, 0.0466], ["O", "6g", 0.1173, 0.5852, 0.3014], ["O", "6g", 0.1542, 0.6697, 0.7506], ["Te", "1a", 0, 0, 0]]}}, "notes_on_the_results": {"notes": ["Through its 9 O, Ca1 shares faces with 2 Ca, edges with 6 Ca and 3 P, and corners with 3 P. Through its 6 O, Ca2 shares faces with 2 Ca, and corners with 6 Ca (Ca–O–Ca 98 to 123°) and 6 P. Through its 7 O and 1 Te, Ca3 shares edges with 8 Ca and 2 P, and corners with 3 Ca and 3 P. Through its 4 O, P shares edges with 3 Ca, and corners with 6 Ca.", "The formation energy is relative to fcc Ca, black P (measured enthalpies usually start from red P or else from white P, which lies higher), O₂ molecules and trigonal Te.", "The relaxed crystal is itself among the listed phases, one built by analogy with a form of Ca₁₀P₆O₂₄Se.", "No moments survive from a start with parallel spins.", "The band gap is indirect, from A to Γ. The least direct gap lies at Γ.", "Its band edges weren't searched for again with spin–orbit coupling, so its gap with that may be too wide."]}, "run_times": {"relaxation_and_ground_state": ["The learned potential PET-MAD, first guess at the structure, which DFT may not use (41 atoms): 16 s on 4 vCPUs (AMD EPYC).", "r²SCAN single point, 2 runs (41 atoms): 13 s (24 k-points, spin-polarised) and 16 s (96 k-points) on 16 vCPUs.", "r²SCAN single point (41 atoms, 12 k-points): 17 s on 4 vCPUs (AMD EPYC).", "r²SCAN relaxation (41 atoms, 24 k-points, 5 steps): 16 s on 16 vCPUs (AMD EPYC).", "r²SCAN single point with band energies, 2 runs (41 atoms, 24 k-points): 18 s (bands at 20 k-points) and 18 s (bands at 7 k-points) on 16 vCPUs (AMD EPYC).", "r²SCAN+SOC single point with band energies (41 atoms, 12 k-points, bands at 7 k-points): 27 s on 16 vCPUs (AMD EPYC).", "Together these used 31 vCPU-minutes."]}}